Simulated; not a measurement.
{"formula": "PN2H", "space_group": "P2_12_12_1", "property": "Pockels effect", "method": {"name": "r²SCAN perturbation theory for χ⁽²⁾, the Raman tensors, the Born charges and the vibrations at Γ, in a clamped cell at 0 K and at low optical frequency", "program": "The DFT code, with our own scripts for combining those by Veithen, Gonze and Ghosez's formula", "known_error": "In our tests on ten bulk crystals with gaps over 1.5 eV in r²SCAN, a main entry was typically 16% from the measured one and 0.6 to 1.3 times it, but three or four times off against films of AlN and GaN, and other entries were rougher."}, "notes": ["r is in Voigt's notation, with x, y and z along a, b and c. Symmetry gives the entries that aren't listed, and all change sign in the inverted crystal.", "Each largest value is over all polarisations of the light and directions of the field. The field's sense, which isn't given, is the one that makes r positive, and its parts' signs follow that.", "A field E changes the refractive index n by −n³rE/2.", "The groups that contain hydrogen are held in one orientation here. In a real crystal such groups often turn or are disordered, which can average their share of the effect away.", "The remaining notes are on the crystal's structure and ground state.", "The gap in r²SCAN is typically 20 to 30% too narrow, by our tests."], "values": {"largest_r_pm_per_V": 2.71, "largest_n3r_pm_per_V": 17.1, "largest_n3r_over_the_permittivity_along_the_field_pm_per_V": 2.45, "of_the_largest_r": {"light_polarised": "at θ = 45° from z and φ = 90° from x", "field": "along a", "electrons_part_pm_per_V": 1.25, "ions_part_pm_per_V": 1.46, "clamped_permittivity_along_the_field": 7.18, "vibrations_that_give_most": [{"frequency_cm-1": 254, "part_pm_per_V": 1.31, "kinetic_energy": "93% on N"}]}, "of_the_largest_n3r_over_the_permittivity": {"light_polarised": "at θ = 50° from z and φ = 51° from x", "field": "at θ = 66° from z and φ = 39° from x", "refractive_index": 1.87, "r_pm_per_V": 2.46, "electrons_part_pm_per_V": 1.34, "ions_part_pm_per_V": 1.11, "clamped_permittivity_along_the_field": 6.54, "vibrations_that_give_most": [{"frequency_cm-1": 254, "part_pm_per_V": 0.72, "kinetic_energy": "93% on N"}]}, "r_pm_per_V": {"r41": 2.71, "r63": 1.74, "r52": 1.62}, "electrons_parts_pm_per_V": {"r41": 1.25, "r63": 1.17, "r52": 1.11}, "ions_parts_pm_per_V": {"r41": 1.46, "r63": 0.57, "r52": 0.51}, "refractive_indices_for_light_polarised": {"along a": 1.936, "along b": 1.826, "along c": 1.874}}, "structure": {"cell": {"a": 4.682, "b": 4.697, "c": 7.045}, "sites": [["P", "4a", 0.0191, 0.2395, 0.3849], ["N", "4a", 0.1473, 0.4827, 0.2359], ["N", "4a", 0.2134, 0.8986, 0.9894], ["H", "4a", 0.1467, 0.5492, 0.6944]], "relaxed_in": "r²SCAN", "starting_structure": "a calculated one from the Materials Project"}, "ground_state": {"method": "r²SCAN", "program": "dft", "energy_above_hull_meV_per_atom": 0, "magnetic_order": "none"}, "notes_on_the_results": {"notes": ["The electrons' response keeps r²SCAN's own gap, which is about 5.4 eV on its k-mesh, though a mesh can miss the band edges. The cell is clamped, as above its acoustic resonances, so the part that a piezoelectric strain adds is left out.", "The product n³r is largest for about the same light and field as r."]}, "run_times": {"this_property": ["r²SCAN DFPT Raman tensors and χ⁽²⁾ with their ground state (16 atoms, 48 k-points, further k-points of its own for the field's response): 24 s on 16 vCPUs (Intel Xeon).", "r²SCAN DFPT Γ-point phonons, permittivity and Born charges with their ground state (16 atoms, 72 k-points, further k-points of its own for the field's response): 18 s on 16 vCPUs (AMD EPYC).", "Together these used 11 vCPU-minutes."]}}